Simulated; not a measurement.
{"formula": "SrC6", "space_group": "P6_3/mmc", "property": "orbital make-up of the electronic states", "method": {"name": "r²SCAN, with Löwdin's projections of the states", "program": "our DFT code", "known_error": "In our tests on 61 crystals, our DFT code and VASP agreed within 0.05 eV on a centre and 1 point on a share nine times in ten, but another choice of orbitals often changes a share by 10 to 60% of itself, and typically moves a centre by 0.1 eV, or by 0.3 for an early metal's d and 0.7 for a metal's p."}, "notes": ["Our DFT code projects the states on free atoms' orbitals, made orthogonal by Löwdin's method, and our own script averages over energy, so counts and shares are approximate.", "A shell's centre is the mean energy of the middle 80% of its filled states, over all its element's atoms, and its marks are the means around their 10% and 90% points. Its count includes its share of the bonds, so a formally empty shell has one too.", "Energies are from the Fermi level, and states are counted down to −17 eV. A shell may have gaps between its marks, so its centre is a mean and needn't be a level. Weight in a distant band can pull a mark far out, and the centre too.", "Densities of states are of both spins, and are converged to about 5%, except beside narrow peaks and in dips. Those at the Fermi level are averaged over about 0.1 eV, so beside a steep edge they take in its tail.", "The rest of the states lies in shells that aren't named, such as most elements' outer s, or in no orbital, as between the atoms. Most metals' empty p shells aren't projected on, so their neighbours' counts and shares take in part of that weight.", "The empty d shell of Sr is projected on for the shares, and not for the counts.", "The d shell of Sr is wide enough to take in part of the neighbours' states, so its weight at the Fermi level can be too high."], "values": {"filled_shells": {"C 2p": {"electrons_per_atom": 3.0, "centre_eV": -7.85, "lower_mark_eV": -13.5, "upper_mark_eV": -3.1}}, "states_at_the_fermi_level_per_eV_per_atom": 0.23, "mean_states_per_eV_per_atom_in_ranges_from_the_fermi_level": {"−1.5 to 0 eV": 0.19, "−0.3 to 0 eV": 0.22, "0 to 0.3 eV": 0.21, "0 to 1.5 eV": 0.22}, "shares_at_the_fermi_level_percent": {"C 2p": 52, "Sr 4d": 30, "the rest": 18}, "states_at_the_fermi_level_per_eV_per_atom_of_its_element": {"Sr 4d": 0.47, "C 2p": 0.14}}, "structure": {"cell": {"a": 4.319, "c": 9.847}, "sites": [["Sr", "2c", "1/3", "2/3", 0.25], ["C", "12i", 0.3334, 0, 0]], "relaxed_in": "r²SCAN", "starting_structure": "a calculated one from the Materials Project"}, "ground_state": {"method": "r²SCAN", "program": "our DFT code", "energy_above_hull_meV_per_atom": 0, "magnetic_order": "none"}, "notes_on_the_results": {"notes": ["Within 1.5 eV of the Fermi level the density of states, per eV and atom and averaged over about 0.1 eV, is highest (0.24) at +1.45 eV. Within 1.5 eV of the Fermi level it is lowest (0.042) at the lower end of that range."]}, "run_times": {"this_property": ["Our DFT code, r²SCAN single point with density of states, 2 runs (14 atoms, 400 k-points, 2,268-point k-mesh for the density of states): 13 to 14 s each on 16 vCPUs (AMD EPYC).", "Of these, the runs added for the analysis of the shells (methods run: r²SCAN) used 3.7 vCPU-minutes.", "Of these, the runs added for the analysis of the Fermi level (methods run: r²SCAN) used 3.5 vCPU-minutes.", "A calculation may also rest on runs that weren't added for it."]}}